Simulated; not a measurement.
{"formula": "Ba3Sr4Ca", "space_group": "Immm", "property": "orbital make-up of the electronic states", "method": {"name": "r²SCAN, with Löwdin's projections of the states", "program": "our DFT code", "known_error": "In our tests on 61 crystals, our DFT code and VASP agreed within 0.05 eV on a centre and 1 point on a share nine times in ten, but another choice of orbitals often changes a share by 10 to 60% of itself, and typically moves a centre by 0.1 eV, or by 0.3 for an early metal's d and 0.7 for a metal's p."}, "notes": ["Our DFT code projects the states on free atoms' orbitals, made orthogonal by Löwdin's method, and our own script averages over energy, so counts and shares are approximate."], "caution": "The crystal's structure or ground state is in some doubt; see the notes after the results.", "structure": {"cell": {"a": 4.885, "b": 6.902, "c": 27.792}, "sites": [["Ba", "2a", 0, 0, 0], ["Ba", "4j", 0.5, 0, 0.3787], ["Sr", "4i", 0, 0, 0.2508], ["Sr", "4j", 0.5, 0, 0.128], ["Ca", "2c", 0.5, 0.5, 0]], "relaxed_in": "r²SCAN", "starting_structure": "a calculated one from the Alexandria database"}, "values": {"filled_shells": null, "shares_at_the_fermi_level_percent": null}, "ground_state": {"method": "r²SCAN", "program": "our DFT code", "energy_above_hull_meV_per_atom": 6, "magnetic_order": "ferromagnetic", "kind_of_order_is_decided_in_this_method": false}, "notes_on_the_results": {"notes": ["A run for this analysis departs from the ground state's: the energy differs by over 25 meV per atom and a moment differs by 0.30 μB. So one of the two isn't converged, or they are in different states. For that reason its figures, which follow, don't count as the crystal's values. Filled states per atom, of the shells that this analysis covers, with their centre, and in brackets their mean energies around the 10% and the 90% mark: Ba 5p, 6.0 electrons at −14.59 eV (−14.65 to −14.53). Energies are from the Fermi level, and states are counted down to −17 eV. A shell may have gaps between its marks, and a little weight in a distant band can pull either one far out.", "A run for this analysis departs from the ground state's: the energy differs by over 25 meV per atom and a moment differs by 0.30 μB. So one of the two isn't converged, or they are in different states. For that reason its figures, which follow, don't count as the crystal's values. States at the Fermi level, per eV and per atom of each element: Ba 5d 0.757, Sr 4d 0.419 and Ca 3d 0.296. So the states there are 48% Ba 5d, 35% Sr 4d, 6% Ca 3d and 11% in other orbitals. The d shells of Ba, Sr and Ca are wide enough to take in part of their neighbours' states, so their shares can be too high. All the states, of both spins, per eV and atom: 0.597 at the Fermi level. Below it they average 1.378 over 0.3 eV and 0.944 over 1.5 eV, and above it 1.656 and 1.872. Averaged over about 0.1 eV, the curve that gives those means has 1.389 at its own Fermi level, so the figures at the Fermi level depend much on how the states are smeared and sampled. Within 1.5 eV of the Fermi level, and averaged over about 0.1 eV, that density is highest (2.59) at +1.30 eV. It is lowest (0.59) at the lower end of that range.", "The remaining notes are on the crystal's structure and ground state.", "The magnetic order is undecided, since no order with opposed spins was tried. DFT often gives a metal weak moments that the real one lacks, so this one's may not be real."]}, "run_times": {"this_property": ["Our DFT code, r²SCAN single point with density of states, 4 runs (8 atoms, 14×14×14 k-mesh for the density of states, spin-polarised): from 6.8 min (8×8×8 k-mesh) to 19 min (11×11×11 k-mesh) on 16 vCPUs, summing to 54 min.", "Of these, the runs added for the analysis of the shells (methods run: r²SCAN) used 8.4 vCPU-hours.", "Of these, the runs added for the analysis of the Fermi level (methods run: r²SCAN) used 6.0 vCPU-hours.", "A calculation may also rest on runs that weren't added for it."]}}